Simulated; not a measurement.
{"formula": "YGaO3", "space_group": "C2/c", "property": "spin–orbit splittings at the band edges", "method": {"name": "r²SCAN with spin–orbit coupling", "program": "dft", "known_error": "In our tests on 11 semiconductors with no atom heavier than tellurium, r²SCAN's split-off energies were typically 5% under the measured ones (in Carrier and Wei, arXiv:cond-mat/0403409), while its gaps are usually too narrow, and its spin splittings have had only one test against measurement (Sakano et al., arXiv:1205.3005)."}, "notes": ["The bands, and so the gap, were made self-consistent with spin–orbit coupling, with no atom moved.", "The crystal has an inversion, which with time reversal keeps every level twofold, so no band's spins are split.", "Coordinates of k are in the reciprocal axes of the conventional cell.", "The remaining notes are on the crystal's structure and ground state.", "Another structure of this formula, one from the Materials Project in space group P6_3cm, lies 17 meV per atom below the crystal.", "The gap in r²SCAN is typically 20 to 30% too narrow, by our tests."], "caution": "The crystal's structure or ground state is in some doubt; see the notes after the results.", "structure": {"cell": {"a": 10.177, "b": 9.454, "c": 5.655, "beta": 101.61}, "sites": [["Y", "4e", 0, 0.0973, 0.25], ["Y", "4e", 0, 0.6925, 0.25], ["Ga", "8f", 0.2041, 0.4068, 0.2843], ["O", "8f", 0.1115, 0.1013, 0.6377], ["O", "8f", 0.1196, 0.258, 0.1169], ["O", "8f", 0.1442, 0.4416, 0.5726]], "relaxed_in": "r²SCAN", "starting_structure": "a calculated one from the Alexandria database"}, "values": {"r²SCAN_gap_without_the_coupling_eV": 4.03, "r²SCAN_gap_with_the_coupling_eV": 4.03, "valence_top_at": "zone-boundary point k = (1, 0, 0)", "conduction_bottom_at": "Γ", "valence_spin_splitting_meV": 0, "valence_spin_splitting_coefficient_α_eV_Å": 0, "conduction_spin_splitting_meV": 0, "conduction_spin_splitting_coefficient_α_eV_Å": 0}, "ground_state": {"method": "r²SCAN", "program": "dft", "energy_above_hull_meV_per_atom": 55, "magnetic_order": "none"}, "notes_on_the_results": {"notes": ["Without the coupling, neither edge is a threefold level that lies clear of the other bands, so no split-off energy is given.", "The remaining notes are on the crystal's structure and ground state.", "Another structure of this formula, one built by analogy in space group Pnma, lies 24 meV per atom below the crystal."]}, "run_times": {"this_property": ["r²SCAN+SOC single point with band energies (20 atoms, 36 k-points, with a search for the band edges over many further k-points): 19 s on 16 vCPUs (AMD EPYC)."]}}